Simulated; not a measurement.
{"formula": "Ta2NiSe6", "space_group": "C2/m", "property": "band gap", "method": {"name": "HSE06, without phonons or spin–orbit coupling, but for the values that name the coupling", "program": "dft", "known_error": "In our tests HSE06 closed several narrow gaps, of up to 0.3 eV, and an optical one of 0.75 eV. A zero can also be false where the real crystal has a lower symmetry."}, "notes": ["The calculation keeps the crystal's symmetry, so it could miss a gap that needs orbitals or charges to order, or atoms to pair."], "structure": {"cell": {"a": 12.641, "b": 3.394, "c": 10.414, "beta": 118.27}, "sites": [["Ni", "2a", 0, 0, 0], ["Ta", "4i", 0.3218, 0, 0.7128], ["Se", "4i", 0.0037, 0, 0.2255], ["Se", "4i", 0.2077, 0, 0.1184], ["Se", "4i", 0.3411, 0, 0.4621]], "relaxed_in": "r²SCAN+rVV10", "starting_structure": "a calculated one from the Alexandria database"}, "values": {"band_gap_eV": 0.0, "band_gap_with_spin_orbit_eV": 0.0}, "ground_state": {"method": "r²SCAN+rVV10", "program": "dft", "energy_above_hull_meV_per_atom": 10, "band_gap_eV": 0.0, "band_gap_with_spin_orbit_eV": 0.0, "magnetic_order": "none"}, "notes_on_the_results": {"notes": ["The valence and conduction bands overlap, by at least 0.44 eV.", "When HSE06 is made self-consistent with spin–orbit coupling, any gap is still under 0.05 eV."]}, "run_times": {"this_property": ["HSE06 single point with band energies (9 atoms, 108 k-points, bands at 6 k-points): 35 s on 16 vCPUs (AMD EPYC).", "HSE06 single point (9 atoms, 108 k-points): 25 s on 16 vCPUs (AMD EPYC).", "HSE06+SOC single point with band energies (9 atoms, 108 k-points, bands at 2 k-points): 3.3 min on 32 vCPUs (AMD EPYC).", "Together these used 2.0 vCPU-hours."]}}